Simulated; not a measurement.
{"formula": "SrLa2Se3", "space_group": "Immm", "property": "electric field gradients and quadrupole couplings", "method": {"name": "r²SCAN+rVV10", "program": "dft", "known_error": "In our tests on 74 crystals, 83 quadrupole couplings of various elements lay typically 10% from the measured ones, and within 25% four times in five, though small ones can be far off."}, "notes": ["The gradients are for atoms at rest. Vzz is the tensor's principal value of largest size. A coupling is the size of eQVzz/h, for the isotope's tabulated quadrupole moment Q (Stone, IAEA, INDC(NDS)-0833, 2021). A site's number counts its element's sites in the structure's order."], "caution": "Some of these results are doubtful; see the notes after them.", "structure": {"cell": {"a": 4.301, "b": 6.117, "c": 13.062}, "sites": [["Sr", "2a", 0, 0, 0], ["La", "4i", 0, 0, 0.3344], ["Se", "2d", 0.5, 0, 0.5], ["Se", "4j", 0.5, 0, 0.167]], "relaxed_in": "r²SCAN+rVV10", "starting_structure": "a calculated one from the Alexandria database"}, "values": {"sites": {"Sr": {"Vzz_1e21_V_per_m2": -0.47, "asymmetry": 0.7, "isotope": "87Sr", "quadrupole_coupling_size_MHz": 3.49, "highest_NQR_line_MHz": 0.558}, "La": {"Vzz_1e21_V_per_m2": 0.75, "asymmetry": 0.8, "Vzz_axis": "along b (towards a neighbouring Se)", "isotope": "139La", "quadrupole_coupling_size_MHz": 3.74, "highest_NQR_line_MHz": 0.746}, "Se1": {"Vzz_1e21_V_per_m2": -0.98, "asymmetry": 0.89}, "Se2": {"Vzz_1e21_V_per_m2": 0.32, "asymmetry": 0.69}}}, "ground_state": {"method": "r²SCAN+rVV10", "program": "dft", "energy_above_hull_meV_per_atom": 38, "magnetic_order": "none"}, "notes_on_the_results": {"notes": ["At Sr, Se1 and Se2, a coarser mesh of k-points may change the gradient by up to a quarter, or by 0.04 × 10²¹ V/m² where it is small.", "Where the asymmetry is near 1, Vzz's sign and axis say little.", "The remaining notes are on the crystal's structure and ground state.", "Another structure of this formula, one from OQMD in space group P-3m1, lies 20 meV per atom below the crystal."]}, "run_times": {"this_property": ["r²SCAN+rVV10 single point with electric field gradients, 2 runs (6 atoms): 12 s (1,125 k-points) and 31 s (2,560 k-points) on 16 vCPUs (Intel Xeon)."]}}